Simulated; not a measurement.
{"formula": "K3GaO3", "space_group": "C2/m", "property": "Bader charges", "method": {"name": "r²SCAN, with Bader's analysis of the density", "program": "our DFT code", "known_error": "In our tests on over 100 crystals, our DFT code's and VASP's mean charges of an element differed by 0.01 e in the median, and by about 0.3 e at most, in perchlorates, where our DFT code's match a calculation with all the electrons."}, "notes": ["A Bader charge is not an oxidation state: in a salt it's usually smaller, and in an alloy it also counts how the atoms share the space.", "Our own script averages the atoms' charges, and gives any maximum of the density on a bond between two like atoms of a non-metal or metalloid to those atoms.", "The remaining notes are on the crystal's structure and ground state.", "The gap in r²SCAN is typically 20 to 30% too narrow, by our tests."], "values": {"mean_charges_e": {"K": 0.82, "Ga": 1.77, "O": -1.41}, "mean_basin_volumes_Å3": {"K": 19.7, "Ga": 9.8, "O": 18.4}}, "structure": {"cell": {"a": 7.108, "b": 11.042, "c": 6.453, "beta": 101.98}, "sites": [["K", "4g", 0, 0.1918, 0], ["K", "4h", 0, 0.2593, 0.5], ["K", "4i", 0.3735, 0, 0.1481], ["Ga", "4i", 0.1706, 0, 0.6471], ["O", "4i", 0.0978, 0, 0.3427], ["O", "8j", 0.2074, 0.3632, 0.2342]], "relaxed_in": "r²SCAN", "starting_structure": "a calculated one from the Materials Project"}, "ground_state": {"method": "r²SCAN", "program": "our DFT code", "energy_above_hull_meV_per_atom": 0, "magnetic_order": "none"}, "run_times": {"this_property": ["Our DFT code, r²SCAN single point with Bader charges (14 atoms, 160 k-points): 27 s on 4 vCPUs (AMD EPYC)."]}}